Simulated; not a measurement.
{"formula": "Fr3NpF6", "space_group": "C2/m", "property": "magnetic ordering temperature, exchange couplings and magnons", "method": {"name": "r²SCAN+U (U = 1 eV on Np) fit to collinear orders' energies, with a classical Monte Carlo", "program": "The DFT code and UppASD 6.0.2", "known_error": "Our tests had too few crystals with such spins to give its error."}, "notes": ["These values belong to the calculated collinear order, which may well not be the real one, and another order would have others.", "The couplings are from the energies of collinear orders, with the relaxed crystal held. 14 runs were made, in cells of up to 40 atoms. The k-meshes have 12 to 24 points.", "The remaining notes are on the crystal's structure and ground state.", "Rough estimates, from structures that learned potentials relaxed, put some other structures of this formula higher, and DFT didn't calculate them.", "Nearly all the compounds of Fr from which the hull is built are copies of like elements' compounds, so a missing competing phase is likelier than usual.", "The ground state's moments on neptunium are the spins alone, without the orbital moments that spin–orbit coupling brings. The real moments on neptunium, and their order, may be quite different, or they may vanish.", "With spin–orbit coupling a gap in r²SCAN+U is usually too narrow, so it needn't be nearer the real one than the gap without.", "r²SCAN+U can choose the wrong magnetic order, or give one to a crystal that really has none."], "caution": "Some of these results are doubtful; see the notes after them.", "structure": {"cell": {"a": 12.372, "b": 7.103, "c": 7.328, "beta": 124.08}, "sites": [["Fr", "2a", 0, 0, 0], ["Fr", "4i", 0.247, 0, 0.7291], ["Np", "2d", 0, 0.5, 0.5], ["F", "4i", 0.2899, 0, 0.1837], ["F", "8j", 0.0687, 0.2758, 0.3561]], "relaxed_in": "r²SCAN+U (U = 1 eV on Np)", "starting_structure": "a guess, made by putting other elements into another crystal's structure, with its cell estimated from like compounds, by learned potentials and a fit to DFT's volumes"}, "values": {"curie_temperature_K": null}, "ground_state": {"method": "r²SCAN+U", "program": "dft", "energy_above_hull_meV_per_atom": 11, "magnetic_order": "ferromagnetic", "kind_of_order_is_decided_in_this_method": false}, "notes_on_the_results": {"notes": ["The fit is too poor for any of the figures below to be given as a value. Such a misfit comes from couplings of more than two spins, from orbitals that are filled differently in different orders, or from longer couplings than could be fitted.", "They are fitted to E = −Σ J e·e over pairs of unit vectors, so a positive J favours parallel spins. There are 4 couplings, out to 7.3 Å, which take in those of longer bonds. Of the couplings, 1 is too small to tell from none, and taken as none. The fit misses the energies by 0.00 meV per spin, where those energies span 0.02 meV per spin. The spins are Np 4.0 μB, by the orders' net moments. Spin–orbit coupling is left out, and the functional describes the f moments of Np badly, so what follows may be far from the truth.", "No coupling reaches 0.01 meV, so its spins are as good as free, and there are no values.", "The remaining notes are on the crystal's structure and ground state.", "The magnetic order is undecided, since the lowest states are too close to rank with confidence. The spins lie 7.1 Å or more apart and hardly couple, so they would be paramagnetic at all but the lowest temperatures."]}, "run_times": {"this_property": ["r²SCAN+U single point, 14 runs (spin-polarised): from 12 s (20 atoms, 24 k-points) to 2.1 min (40 atoms, 12 k-points) on 16 vCPUs, summing to 13 min."]}}